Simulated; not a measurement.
{"formula": "Ag2TeSe4", "space_group": "Pbam", "property": "plasma frequency and Fermi velocity", "method": {"name": "r²SCAN+rVV10", "program": "The DFT code and BoltzTraP2 26.3.1", "known_error": "In our tests on 28 metals, its plasma frequencies missed the measured ones by 13% in the median and were mostly too high, most of all in the magnets Fe and FeSn, at 1.7 and 2.6 times the measured."}, "notes": ["BoltzTraP2 interpolated the bands from 1870 irreducible k-points. The sums over the Fermi surface are at 300 K, without spin–orbit coupling. The plasma frequency is Drude's, unscreened. All electrons are taken to have one mean free path λ, which isn't calculated. Correlations that make electrons heavier are left out."], "values": {"plasma_frequency_eV": 2.85, "rms_fermi_velocity_1e5_m_per_s": 3.82, "resistivity_times_mean_free_path_1e-16_ohm_m2": 26.3, "lowest_plasma_frequency_eV": 1.35, "highest_plasma_frequency_eV": 3.77, "resistivity_times_mean_free_path_along_best_axis_1e-16_ohm_m2": 16.2, "resistivity_times_mean_free_path_along_worst_axis_1e-16_ohm_m2": 81.8}, "structure": {"cell": {"a": 5.932, "b": 14.617, "c": 3.969}, "sites": [["Ag", "4g", 0.0611, 0.2723, 0], ["Te", "2b", 0, 0, 0.5], ["Se", "4g", 0.1432, 0.5531, 0], ["Se", "4h", 0.1504, 0.8239, 0.5]], "relaxed_in": "r²SCAN+rVV10", "starting_structure": "a calculated one from the Alexandria database"}, "ground_state": {"method": "r²SCAN+rVV10", "program": "dft", "energy_above_hull_meV_per_atom": 89, "magnetic_order": "none"}, "notes_on_the_results": {"notes": ["The plasma frequency is 3.77 eV along a, 2.88 along c and 1.35 along b, with a root mean square of 2.85. On their own k-mesh, these sums have 0.52 states per eV and atom at the Fermi level.", "The resistivity times λ is 16.2 × 10⁻¹⁶ Ω m² along a, 24.9 along c and 81.8 along b, with a harmonic mean of 26.3."]}, "run_times": {"this_property": ["r²SCAN+rVV10 single point with band energies, 10 runs (14 atoms, 140 k-points): from 15 s (bands at 55 k-points) to 84 s (bands at 320 k-points) on 16 vCPUs, summing to 8.6 min.", "BoltzTraP2, band interpolation and Boltzmann transport, 5 runs (14 atoms, 8 bands): from 3 s (55 irreducible k-points) to 18 s (1,870 irreducible k-points) on 4 vCPUs (AMD EPYC), summing to 34 s.", "Together these used 2.3 vCPU-hours."]}}